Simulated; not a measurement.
{"formula": "HoNiSn2", "space_group": "Pnma", "property": "relaxed structure and formation energy", "method": {"name": "r²SCAN", "program": "our DFT code", "known_error": "On compounds of trivalent lanthanides with 4f in the core in our tests, it missed measured volumes by 1.5% and five formation enthalpies by 0.1 eV per atom on average. Its competing phases and elements may have used any of our builds. Put on one zero, their energies agreed within 0.13 meV per atom in nine of ten, but about one magnetic run in fifty ended in another state."}, "notes": ["A learned potential took the relaxation's first steps, and DFT finished it. No distortion of lower symmetry was looked for, except any that an order of spins or orbitals brings, so the crystal may be unstable against one.", "The values with spin–orbit coupling rest on a further run, with no atom moved. All the others leave it out. The coupling's change in the states at the Fermi level is from a coarse mesh of k-points, which in our tests left it up to 0.06 per eV per atom off.", "The hull is built from a list of measured and predicted phases of these elements, in the same method. Most of those were relaxed by a learned potential and then loosely by DFT, which in a few left the potential's cell as it was.", "The states at the Fermi level are averaged over about 0.1 eV.", "A label such as Ho1 counts that element's sites, in the structure's order.", "Ho is calculated as trivalent, with its 4f electrons held in the core, so their moment and levels are left out. Its PAW file is pslibrary's, regenerated with an added f projector that was set by agreement with VASP.", "Holding 4f in the core leaves false steps in formation energy from one lanthanide to the next. The energy above the hull mostly cancels these steps. r²SCAN puts grey tin, the reference for Sn, about 0.1 eV per atom too far below white tin, the metal (against the real difference in Mehl et al., arXiv:2010.07168). So a metal's formation energy can be about 0.1 eV too high for each Sn atom, as our fit to measured intermetallics also finds, with a wide scatter. That changes its energy above the hull only where elemental Sn is a competing phase. A frozen 4f shell overstates the lanthanides' contraction.", "Its values with spin–orbit coupling are our DFT code's without it, plus the changes that VASP finds in r²SCAN, since our DFT code can't add it with our PAW files that hold 4f electrons in the core."], "caution": "Some of these results are doubtful; see the notes after them.", "structure": {"cell": {"a": 15.986, "b": 4.396, "c": 14.56}, "sites": [["Ho", "4c", 0.1255, 0.25, 0.2284], ["Ho", "4c", 0.151, 0.25, 0.9726], ["Ho", "4c", 0.3545, 0.25, 0.106], ["Ni", "4c", 0.1947, 0.25, 0.7471], ["Ni", "4c", 0.2002, 0.25, 0.4555], ["Ni", "4c", 0.448, 0.25, 0.6051], ["Sn", "4c", 0.0332, 0.25, 0.7416], ["Sn", "4c", 0.0437, 0.25, 0.4505], ["Sn", "4c", 0.2854, 0.25, 0.6056], ["Sn", "4c", 0.3144, 0.25, 0.3248], ["Sn", "4c", 0.3253, 0.25, 0.871], ["Sn", "4c", 0.4794, 0.25, 0.4224]], "relaxed_in": "r²SCAN", "before_relaxation": {"source": "a calculated one from the Materials Project", "space_group": "Pnma", "cell": {"a": 16.135, "b": 4.433, "c": 14.623}, "sites": [["Ho", "4c", 0.126, 0.25, 0.2257], ["Ho", "4c", 0.1516, 0.25, 0.9733], ["Ho", "4c", 0.3541, 0.25, 0.1019], ["Ni", "4c", 0.1929, 0.25, 0.7451], ["Ni", "4c", 0.2003, 0.25, 0.4539], ["Ni", "4c", 0.447, 0.25, 0.6072], ["Sn", "4c", 0.0308, 0.25, 0.7344], ["Sn", "4c", 0.0428, 0.25, 0.4473], ["Sn", "4c", 0.2851, 0.25, 0.6047], ["Sn", "4c", 0.3168, 0.25, 0.3225], ["Sn", "4c", 0.3248, 0.25, 0.8681], ["Sn", "4c", 0.4797, 0.25, 0.4224]]}}, "values": {"formation_energy_eV_per_atom": -0.591, "energy_above_hull_meV_per_atom": 0, "band_gap_eV": 0.0, "states_at_fermi_level_per_eV_per_atom": 0.32, "unenhanced_sommerfeld_coefficient_mJ_per_K2_per_mol_of_atoms": 0.75, "density_g_per_cm3": 8.98, "volume_Å3_per_atom": 21.32, "magnetic_order_without_4f_moments": "none", "formation_energy_with_spin_orbit_eV_per_atom": -0.588, "band_gap_with_spin_orbit_eV": 0.0, "states_at_fermi_level_with_spin_orbit_per_eV_per_atom": 0.32, "dimensions_of_bonding": 3, "is_polar": false, "nearest_neighbours_Å": {"Ni–Sn": 2.48, "Ho–Ni": 3.07, "Ho–Sn": 3.1}, "neighbours": {"Ho1": "2 Ni at 3.07 Å and 9 Sn at 3.12 to 3.49 Å", "Ho2": "8 Sn at 3.10 to 3.16 Å and 6 Ni at 3.25 to 3.44 Å", "Ho3": "4 Ni (2 at 3.11 and 2 at 3.22 Å) and 9 Sn at 3.13 to 3.55 Å", "Ni1": "5 Sn at 2.48 to 2.76 Å and 3 Ho (2 at 3.11 and 1 at 3.36 Å)", "Ni2": "5 Sn at 2.50 to 2.64 Å and 4 Ho (2 at 3.22 and 2 at 3.25 Å)", "Ni3": "5 Sn at 2.52 to 2.71 Å and 5 Ho (2 at 3.07, 2 at 3.33 and 1 at 3.44 Å)", "Sn1": "2 Ni at 2.58 and 2.61 Å (120° apart), 4 Ho (2 at 3.39 and 2 at 3.46 Å) and 4 Sn (2 at 3.44 and 2 at 3.50 Å) [1 more Ho at 3.86 Å]", "Sn2": "1 Ni at 2.50 Å, 4 Sn (2 at 2.98 and 2 at 3.25 Å) and 4 Ho (1 at 3.13, 1 at 3.49 and 2 at 3.55 Å)", "Sn3": "3 Ni (1 at 2.52, 1 at 2.57 and 1 at 2.60 Å) and 6 Ho (2 at 3.10, 2 at 3.14 and 2 at 3.17 Å)", "Sn4": "3 Ni (2 at 2.48 and 1 at 2.64 Å), 3 Sn (1 at 3.00 and 2 at 3.21 Å) and 4 Ho (2 at 3.13, 1 at 3.25 and 1 at 3.33 Å)", "Sn5": "3 Ni (2 at 2.55 and 1 at 2.76 Å), 4 Ho (2 at 3.12, 1 at 3.16 and 1 at 3.45 Å) and 4 Sn (2 at 3.21 and 2 at 3.25 Å)", "Sn6": "3 Ni (2 at 2.52 and 1 at 2.71 Å), 3 Sn (1 at 3.00 and 2 at 3.22 Å) and 4 Ho (2 at 3.12, 1 at 3.14 and 1 at 3.21 Å)"}, "shortest_distances_of_other_pairs_Å": {"Ho–Ho": 3.75}, "lowest_mixture_of_other_formulas": [{"formula": "Ho2NiSn6", "space_group": "Cmmm", "share_of_atoms": 0.466, "formation_energy_eV_per_atom": -0.477, "structure_is_by_analogy": true}, {"formula": "HoNiSn", "space_group": "Pnma", "share_of_atoms": 0.44, "formation_energy_eV_per_atom": -0.715, "structure_is_from": "the Materials Project"}, {"formula": "Ni6Sn5", "space_group": "C2/c", "share_of_atoms": 0.095, "formation_energy_eV_per_atom": -0.226, "structure_is_from": "our own calculations"}], "energy_above_that_mixture_meV_per_atom": -33}, "notes_on_the_results": {"notes": ["The formation energy is relative to hcp Ho (taken without spin, though weak 5d moments would lower that metal by about 20 meV per atom in r²SCAN with 4f frozen), ferromagnetic fcc Ni and grey Sn.", "Learned potentials relaxed some other structures of this formula and put them higher, and DFT didn't calculate them, so one may still be lower. The nearest is in space group Cmcm, and is estimated to lie about 55 meV per atom higher.", "The relaxed crystal is itself among the listed phases, one from the Materials Project, and the Materials Project or the COD lists a sample in its space group.", "No lower state came from starting with parallel or opposed spins."]}, "run_times": {"relaxation_and_ground_state": ["The learned potential PET-OMat, first guess at the structure, which DFT may not use (48 atoms): 10 s on 4 vCPUs (AMD EPYC).", "Our DFT code, r²SCAN single point, 14 runs: from 31 s (48 atoms, 32 k-points, light settings) to 2.6 min (96 atoms, 16 k-points, spin-polarised, light settings) on 16 vCPUs (Intel Xeon), summing to 16 min.", "Our DFT code, r²SCAN relaxation (48 atoms, 40 k-points, 6 steps): 81 s on 16 vCPUs (Intel Xeon).", "Our DFT code, r²SCAN single point with band energies (48 atoms, 60 k-points, bands at 78 k-points): 2.1 min on 16 vCPUs (Intel Xeon)."]}}